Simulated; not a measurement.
{"formula": "Sc5Si2Bi", "space_group": "I4/mcm", "property": "plasma frequency and Fermi velocity", "method": {"name": "r²SCAN", "program": "The DFT code and BoltzTraP2 26.3.1", "known_error": "In our tests on 28 metals, its plasma frequencies missed the measured ones by 13% in the median and were mostly too high, most of all in the magnets Fe and FeSn, at 1.7 and 2.6 times the measured."}, "notes": ["BoltzTraP2 interpolated the bands from 1183 irreducible k-points. The sums over the Fermi surface are at 300 K, without spin–orbit coupling. The plasma frequency is Drude's, unscreened. All electrons are taken to have one mean free path λ, which isn't calculated. Correlations that make electrons heavier are left out.", "These are the figures of the magnetic order that is given, and can change much with that order.", "The remaining notes are on the crystal's structure and ground state.", "r²SCAN can give a metal moments that are too large, or that the real one lacks, and can choose the wrong order."], "values": {"plasma_frequency_eV": 1.89, "rms_fermi_velocity_1e5_m_per_s": 2.06, "resistivity_times_mean_free_path_1e-16_ohm_m2": 31.5, "lowest_plasma_frequency_eV": 1.72, "highest_plasma_frequency_eV": 1.96, "resistivity_times_mean_free_path_along_best_axis_1e-16_ohm_m2": 30.0, "resistivity_times_mean_free_path_along_worst_axis_1e-16_ohm_m2": 34.8, "spin_polarisation_of_current_percent": 16}, "structure": {"cell": {"a": 7.235, "c": 12.996}, "sites": [["Sc", "4c", 0, 0, 0], ["Sc", "16l", 0.1611, 0.6611, 0.1387], ["Si", "8h", 0.3634, 0.8634, 0], ["Bi", "4a", 0, 0, 0.25]], "relaxed_in": "r²SCAN", "starting_structure": "a calculated one from the Alexandria database"}, "ground_state": {"method": "r²SCAN", "program": "dft", "energy_above_hull_meV_per_atom": 24, "magnetic_order": "ferromagnetic"}, "notes_on_the_results": {"notes": ["The plasma frequency is 1.96 eV in the ab plane and 1.72 along c, with a root mean square of 1.89.", "The resistivity times λ is 30.0 × 10⁻¹⁶ Ω m² in the ab plane and 34.8 along c, with a harmonic mean of 31.5.", "The mean plasma frequency is 1.43 eV for the majority spin and 1.22 eV for the minority spin, which add in squares. In these sums the two spins have 0.52 and 0.16 states per eV and atom, with root-mean-square velocities of 1.79 and 2.78 × 10⁵ m/s. With one relaxation time, the current's spin polarisation is 16%, in favour of the majority spin."]}, "run_times": {"this_property": ["r²SCAN single point with band energies, 10 runs (16 atoms, 256 k-points, spin-polarised): from 25 s (bands at 30 k-points) to 99 s (bands at 592 k-points) on 16 vCPUs (AMD EPYC), summing to 12 min.", "BoltzTraP2, band interpolation and Boltzmann transport, 5 runs (16 atoms): from 5 s (19 bands, 30 irreducible k-points) to 16 s (19 bands, 1,183 irreducible k-points) on 4 vCPUs (AMD EPYC), summing to 39 s.", "Together these used 3.1 vCPU-hours."]}}